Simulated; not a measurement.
{"formula": "LiTlTiO3", "space_group": "Cmcm", "property": "Bader charges", "method": {"name": "r²SCAN, with Bader's analysis of the density", "program": "our DFT code", "known_error": "In our tests on over 100 crystals, our DFT code's and VASP's mean charges of an element differed by 0.01 e in the median, and by about 0.3 e at most, in perchlorates, where our DFT code's match a calculation with all the electrons."}, "notes": ["Sites are numbered by element in the order of the structure's list, and are given only where an element's atoms differ by 0.05 e or more.", "A Bader charge is not an oxidation state: in a salt it's usually smaller, and in an alloy it also counts how the atoms share the space.", "Our own script averages the atoms' charges, and gives any maximum of the density on a bond between two like atoms of a non-metal or metalloid to those atoms.", "The values leave out spin–orbit coupling.", "The remaining notes are on the crystal's structure and ground state.", "The gap in r²SCAN is typically 20 to 30% too narrow, by our tests."], "structure": {"cell": {"a": 5.576, "b": 10.328, "c": 5.464}, "sites": [["Li", "4c", 0, 0.0698, 0.25], ["Tl", "4c", 0, 0.7666, 0.25], ["Ti", "4c", 0, 0.4456, 0.25], ["O", "4c", 0, 0.2743, 0.25], ["O", "8e", 0.2709, 0, 0]], "relaxed_in": "r²SCAN", "starting_structure": "a calculated one from the Alexandria database"}, "values": {"mean_charges_e": {"Li": 0.91, "Tl": 0.71, "Ti": 2.22, "O": -1.28}, "charges_of_unlike_sites_e": {"O1": -1.2, "O2": -1.32}, "mean_basin_volumes_Å3": {"Li": 3.3, "Tl": 24.6, "Ti": 7.3, "O": 14.5}}, "ground_state": {"method": "r²SCAN", "program": "our DFT code", "energy_above_hull_meV_per_atom": 67, "magnetic_order": "none"}, "run_times": {"this_property": ["Our DFT code, r²SCAN single point with Bader charges (12 atoms, 256 k-points): 20 s on 4 vCPUs (Intel Xeon)."]}}